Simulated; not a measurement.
{"reaction": "Si(NHtBu)(OMe)3 → Si(NH2)(OMe)3 + Me2C=CH2", "what": "Loss of an alkene from NHtBu in (tert-butylamino)trimethoxysilane, in the gas", "ligands": {"NHtBu": "tert-butylamido", "OMe": "methoxo", "NH2": "amido"}, "about": "Each species is calculated as one uncharged molecule in vacuum, in its lowest form found, whatever its form in a real solid, liquid or vapour. Molecules are chosen to fill series, and some have never been made.", "series": ["Loss of an alkene from NHtBu in M(NHtBu)(OMe)3, in the gas", "Loss of an alkene from X in Si(OMe)3X, in the gas", "Loss of an alkene from NHtBu in Si(NHtBu)Z3, in the gas"], "method": {"program": "The DFT code, in Gaussian basis sets, with all electrons and scalar relativity (X2C).", "structures": "Shapes, conformers and spins were searched with the learned potential OrbMol-v2. The lowest few of each spin were then relaxed in PBE0-D3(BJ), which also gave the harmonic vibrations. That used x2c-TZVPPall on C and H, and the energies' basis on other atoms.", "energies": "Single points on those structures, each with a search for lower electronic states, in x2c-TZVPPall (quadruple zeta from K on) with added diffuse functions, and with no counterpoise correction. Open shells are unrestricted, and so is a singlet where that lowers it. Each species has the spin that is lowest in ωB97M-V, which is the main method. ωB97M(2) is a double hybrid.", "CCSD(T)": "On restricted Hartree–Fock orbitals, in x2c-TZVPPall, plus MP2's change on going to x2c-QZVPPall with added diffuse functions. Hf to Hg instead have cc-pwCVTZ-PP and cc-pwCVQZ-PP, with core potentials. The valence is correlated, with any shells just under it, and the rest is frozen. It isn't extrapolated to a complete basis.", "thermal_terms": "An ideal gas at 1 bar, of rigid rotors with PBE0-D3(BJ)'s unscaled harmonic vibrations. The entropy of modes under about 100 cm⁻¹ is damped by Grimme's formula. Only one conformer counts, so entropies and free energies of floppy molecules are rough. All the methods share these terms, and the spin–orbit shift.", "charges_and_bond_orders": "Intrinsic charges and spin populations come from the DFT code's own form of intrinsic atomic orbitals, and bond orders are Wiberg–Mayer indices in similar orbitals.", "spin_orbit_coupling": "Only degenerate radicals' first-order lowering is counted, from their PBE0 orbitals, or for a free atom from the DFT code's built-in PBE atom."}, "check_against_measurements": "This kind of step is unchecked, as the check had no such case. On 16 measured enthalpies of reductive elimination (of H2, CH4, SiH4 or a halogen, mostly from groups 13 and 14), ωB97M-V is off by a mean of 11 kJ/mol (3.7%), and passes the marks that were set beforehand.", "check_of_the_search": "Of 139 random reactions that were searched again, with 2.5 times the effort and other random starts, 0 of 263 species and 2 of 32 saddles came out over 4 kJ/mol lower. The largest fall in a barrier was 41 kJ/mol (13%). The reaction enthalpies moved by a mean of 0.1 kJ/mol (0.04%). That leaves out 1 whose repeat hadn't ended.", "products_less_reactants": {"enthalpy_at_298_K_kJ_per_mol": {"ωB97M-V": 66.9, "PBE0-D3(BJ)": 71.5, "r²SCAN-D4": 64.6, "ωB97M(2)": 68.4, "CCSD(T)": 65.0}, "agreement": "The 5 values agree on its sign. They span 7 kJ/mol, or 10% of ωB97M-V's.", "its_parts_kJ_per_mol": {"ωB97M-V electronic energy": 76.8, "spin–orbit shift": 0.0, "PBE0-D3(BJ) zero-point energy": -12.7, "heating to 298 K": 2.8}, "PBE0-D3(BJ)_entropy_at_298_K_J_per_mol_K": 195, "ωB97M-V_Gibbs_energy_at_1_bar_kJ_per_mol": {"298 K": 9, "500 K": -33, "700 K": -74}, "D3(BJ)_dispersion's_part_of_PBE0's_value_kJ_per_mol": 20.6}, "barrier": {"path": "One step, in the reactant's spin, in which a hydrogen moves from the alkyl group's second carbon to the ligand's donor atom, whose bond to that group breaks. No other mechanism was searched, and one may be faster.", "search": "It's the lowest found in 48 tries with the learned potential OrbMol-v2, refined in PBE0-D3(BJ). Only the potential's own saddle, which lies close by, was followed downhill to both sides.", "check_against_measurements": "This kind of step is unchecked, as the check had no such case. A check on 9 measured activation energies (of β-hydride elimination from alkyls of B, Al and Ga, and of the decay of SiH4, Si2H6 and GeH4) missed its marks, as only 5 gave a saddle in PBE0. With ωB97M-V added for such saddles, 9 of the same cases give one, and ωB97M-V is off by a mean of 10 kJ/mol (6.3%), and most on Si2H6, whose saddle lies under its products. Its changes between like molecules are 83% off, and too few are clear for a verdict.", "from_the_separate_reactants_to_the_saddle_without_tunnelling": {"enthalpy_at_298_K_kJ_per_mol": {"ωB97M-V": 297.5, "PBE0-D3(BJ)": 284.6, "r²SCAN-D4": 265.9, "ωB97M(2)": 301.3, "CCSD(T)": 302.6}, "agreement": "The 5 values agree on its sign. They span 37 kJ/mol, or 12% of ωB97M-V's.", "its_parts_kJ_per_mol": {"ωB97M-V electronic energy": 319.6, "spin–orbit shift": 0.0, "PBE0-D3(BJ) zero-point energy": -23.1, "heating to 298 K": 1.0}, "PBE0-D3(BJ)_entropy_at_298_K_J_per_mol_K": 9, "ωB97M-V_Gibbs_energy_at_1_bar_kJ_per_mol": {"298 K": 295, "500 K": 293, "700 K": 292}, "D3(BJ)_dispersion's_part_of_PBE0's_value_kJ_per_mol": 0.7}, "saddle_in_PBE0-D3(BJ)": {"imaginary_wavenumber_cm⁻¹": 1731, "breaking": [{"bond": "C–H", "length_Å": 1.284, "order": 0.49}, {"bond": "N–C", "length_Å": 2.227, "order": 0.34}], "forming": [{"bond": "N–H", "length_Å": 1.474, "order": 0.3}], "moving_hydrogen's_intrinsic_charge_e": 0.3, "centre's_intrinsic_charge_e": 1.71, "atoms_Å": "Si 0.000 0.000 0.000; C 2.829 1.051 2.420; C 1.500 1.083 2.908; C 0.926 2.363 3.398; C 0.818 -0.173 3.303; N 0.821 1.246 0.794; H 3.438 1.938 2.563; H 2.200 1.151 1.305; H 3.351 0.101 2.448; H 1.215 2.467 4.452; H -0.160 2.374 3.340; H 1.337 3.217 2.862; H 1.146 -1.010 2.689; H 1.105 -0.379 4.343; H -0.266 -0.090 3.252; H 0.509 2.183 0.565; C -2.614 0.469 0.355; O -1.499 -0.357 0.572; H -3.488 -0.004 0.805; H -2.803 0.613 -0.712; H -2.481 1.454 0.819; C 0.800 0.607 -2.485; O -0.238 0.234 -1.613; H 1.542 -0.191 -2.589; H 0.370 0.808 -3.468; H 1.316 1.508 -2.138; C 0.473 -2.617 -0.181; O 0.893 -1.350 0.268; H -0.431 -2.943 0.341; H 1.272 -3.333 0.015; H 0.265 -2.614 -1.256"}}, "rates": {"method": "Transition-state theory for this one path, with no tunnelling or recrossing. It's capped where the step or its reverse would outrun the collisions of hard spheres 5 Å across. It's the forward rate alone, in the high-pressure limit, so a small molecule at a reactor's pressure can be far slower, and a surface far faster. The rates aren't checked against measurements, and an error of 10 kJ/mol changes one 8-fold at 300 °C. The methods share their entropies, whose error can be tenfold too, and isn't in the spread.", "200 °C": {"log10_of_the_rate_per_s": {"ωB97M-V": -19.4, "PBE0-D3(BJ)": -18.0, "r²SCAN-D4": -15.9, "ωB97M(2)": -19.8, "CCSD(T)": -20.0}, "spread_across_methods_in_powers_of_ten": 4.1, "in_ωB97M-V": {"set_by": "the saddle", "ΔH_kJ_per_mol": 298, "log10_of_the_prefactor_of_exp(−ΔH/RT)_per_s": 13.5}}, "300 °C": {"log10_of_the_rate_per_s": {"ωB97M-V": -13.6, "PBE0-D3(BJ)": -12.4, "r²SCAN-D4": -10.7, "ωB97M(2)": -13.9, "CCSD(T)": -14.1}, "spread_across_methods_in_powers_of_ten": 3.3, "in_ωB97M-V": {"set_by": "the saddle", "ΔH_kJ_per_mol": 299, "log10_of_the_prefactor_of_exp(−ΔH/RT)_per_s": 13.6}}, "400 °C": {"log10_of_the_rate_per_s": {"ωB97M-V": -9.5, "PBE0-D3(BJ)": -8.5, "r²SCAN-D4": -7.0, "ωB97M(2)": -9.8, "CCSD(T)": -9.9}, "spread_across_methods_in_powers_of_ten": 2.8, "in_ωB97M-V": {"set_by": "the saddle", "ΔH_kJ_per_mol": 299, "log10_of_the_prefactor_of_exp(−ΔH/RT)_per_s": 13.7}}}, "species": [{"species": "Si(NHtBu)(OMe)3", "name": "(tert-butylamino)trimethoxysilane", "formula": "C7H19NO3Si", "spin": "singlet", "starts_relaxed": {"by the learned potential": 40, "by DFT, until clearly higher": 2}, "in_PBE0-D3(BJ)": {"bonds_to_the_centre": [{"ligand": "NHtBu", "count": 1, "distances_Å": {"Si–N": 1.695}, "bond_order": 0.87, "relaxed_force_constant_N_per_m": 455, "ligand's_intrinsic_charge_e": -0.35}, {"ligand": "OMe", "count": 3, "distances_Å": {"Si–O": 1.63}, "bond_order": 0.75, "relaxed_force_constant_N_per_m": 480, "ligand's_intrinsic_charge_e": -0.46}], "angles_degrees": {"N–Si–O": [108, 110, 115], "O–Si–O": [106, 107, 112]}, "centre's_charge_e": {"intrinsic": 1.74, "Bader": 3.25}, "dipole_moment_D": 1.01, "highest_filled_level_eV": -6.86, "orbital_gap_eV": 6.61, "zero_point_energy_kJ_per_mol": 703.3, "entropy_at_298_K_J_per_mol_K": 554, "strongest_harmonic_infrared_bands_[cm⁻¹,km/mol]": [[830, 100], [844, 129], [1147, 567], [1217, 260], [3017, 126]], "atoms_Å": "Si 0.000 0.000 0.000; C 2.719 0.823 2.203; C 1.232 1.162 2.302; C 1.055 2.516 2.980; C 0.515 0.090 3.114; N 0.637 1.238 0.968; H 3.246 1.584 1.622; H 2.851 -0.138 1.703; H 3.181 0.770 3.192; H 1.496 2.512 3.979; H -0.004 2.764 3.068; H 1.545 3.304 2.402; H 0.623 -0.892 2.649; H 0.940 0.034 4.117; H -0.549 0.315 3.199; H 0.857 2.099 0.493; C -2.593 0.285 0.583; O -1.464 -0.546 0.463; H -3.389 -0.284 1.065; H -2.943 0.618 -0.399; H -2.374 1.168 1.193; C 0.892 1.004 -2.322; O -0.184 0.601 -1.511; H 1.722 0.292 -2.280; H 0.542 1.070 -3.353; H 1.269 1.990 -2.026; C 0.603 -2.577 -0.430; O 0.984 -1.301 0.039; H -0.267 -2.952 0.113; H 1.441 -3.258 -0.276; H 0.364 -2.554 -1.498"}}, {"species": "Si(NH2)(OMe)3", "name": "aminotrimethoxysilane", "formula": "C3H11NO3Si", "spin": "singlet", "starts_relaxed": {"by the learned potential": 32, "by DFT, until clearly higher": 3}, "in_PBE0-D3(BJ)": {"bonds_to_the_centre": [{"ligand": "NH2", "count": 1, "distances_Å": {"Si–N": 1.697}, "bond_order": 0.86, "relaxed_force_constant_N_per_m": 422, "ligand's_intrinsic_charge_e": -0.37}, {"ligand": "OMe", "count": 3, "distances_Å": {"Si–O": 1.632}, "bond_order": 0.75, "relaxed_force_constant_N_per_m": 477, "ligand's_intrinsic_charge_e": -0.47}], "angles_degrees": {"N–Si–O": [105, 108, 118], "O–Si–O": [105, 106, 115]}, "centre's_charge_e": {"intrinsic": 1.76, "Bader": 3.25}, "dipole_moment_D": 1.12, "highest_filled_level_eV": -7.48, "orbital_gap_eV": 7.23, "zero_point_energy_kJ_per_mol": 407.3, "entropy_at_298_K_J_per_mol_K": 459, "strongest_harmonic_infrared_bands_[cm⁻¹,km/mol]": [[830, 133], [902, 166], [920, 167], [1151, 581], [1219, 316]], "atoms_Å": "Si 0.000 0.000 0.000; N 1.422 -0.236 -0.896; H 2.157 0.449 -0.914; H 1.440 -0.835 -1.703; C -0.957 2.389 -0.762; O -1.129 1.000 -0.622; H -0.132 2.622 -1.444; H -0.760 2.865 0.203; H -1.874 2.808 -1.179; C -2.035 -1.678 0.487; O -0.698 -1.465 0.092; H -2.254 -2.740 0.380; H -2.728 -1.106 -0.134; H -2.189 -1.394 1.533; C 1.315 0.087 2.342; O 0.406 0.667 1.435; H 1.558 0.827 3.105; H 2.238 -0.225 1.846; H 0.876 -0.788 2.832"}}, {"species": "Me2C=CH2", "name": "isobutene", "formula": "C4H8", "smiles": "C=C(C)C", "spin": "singlet"}], "run_times": ["search over shapes, conformers and spins, with the learned potential OrbMol-v2, 3 runs (12 to 31 atoms): 18 to 218 s each on 4 vCPUs (AMD EPYC, Intel Xeon).", "PBE0-D3(BJ) relaxations and vibrations, in the DFT code (31 atoms): 194 s on 16 vCPUs (AMD EPYC).", "single points in four functionals, with PBE0's charges and bond orders, in the DFT code, 2 runs (31 atoms): 130 to 138 s each on 16 vCPUs (AMD EPYC).", "PBE0-D3(BJ) relaxations and vibrations, in the DFT code (19 atoms): 74 s on 8 vCPUs (AMD EPYC).", "single points in four functionals, with PBE0's charges and bond orders, in the DFT code (19 atoms): 62 s on 8 vCPUs (AMD EPYC).", "PBE0-D3(BJ) relaxations and vibrations, in the DFT code (12 atoms): 16 s on 4 vCPUs (AMD EPYC).", "single points in four functionals, with PBE0's charges and bond orders, in the DFT code (12 atoms): 53 s on 4 vCPUs (AMD EPYC).", "CCSD(T) in a triple-zeta basis, and MP2 in a quadruple-zeta one, in the DFT code, 2 runs (31 atoms): 50 to 56 s each on one H200.", "CCSD(T) in a triple-zeta basis, and MP2 in a quadruple-zeta one, in the DFT code (19 atoms): 257 s on 16 vCPUs (AMD EPYC).", "CCSD(T) in a triple-zeta basis, and MP2 in a quadruple-zeta one, in the DFT code (12 atoms): 16 s on 8 vCPUs (AMD EPYC).", "search for the saddle point, with the learned potential OrbMol-v2 (31 atoms): 794 s on 4 vCPUs (AMD EPYC).", "PBE0-D3(BJ) saddle search and vibrations, in the DFT code (31 atoms): 116 s on 16 vCPUs (AMD EPYC)."]}